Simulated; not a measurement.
{"material": "amorphous Hf₆₄Si₂₀Zr₁₆ oxynitride with 12% N", "family": "amorphous high-κ oxides", "design": {"base": "Hf", "second": "Zr", "second_percent": 16, "third": "Si", "third_percent": 20, "fourth": null, "fourth_percent": 0, "nitrogen": 12}, "nominal_atomic_percent": {"Hf": 22.17, "N": 7.84, "O": 57.52, "Si": 6.93, "Zr": 5.54}, "method": "One cell of this glass, which learned potentials quenched from the melt and DFT then relaxed. One cell's values scatter about the glass's. Springs kept the hot anions from pairing. So fast a quench leaves more disorder than a real glass has, and the composition may really crystallise or unmix. VASP then calculated the cells in r²SCAN+rVV10 at one k-point, without spin. A cell counts as relaxed if no force is over 0.15 eV/Å. A learned potential proposes how the ions follow a strain or a field, and directions in which it slides are pinned. That can leave one cell's modulus a fifth too high. The moduli are Voigt's averages, an upper bound. Neighbours are counted within 1.32 times the cation's usual distance to its three nearest anions, and their means are over the cations. The mean bond length averages each kind of bond's median. The formation energy is from the elements' crystals and molecules, whose runs had their own cutoff and k-meshes, with no correction. The electrons' responses are plain r²SCAN's. The spectrum is of independent electrons on a finer mesh, with the empty bands raised by HSE06's shift. Tauc's line is fitted where α is 30,000 to 200,000 per cm, and no gap is given where it ends well below the cells' lowest transitions. The index is at 633 nm, from ε∞ in a finite field, with that spectrum's dispersion.", "check_against_measurements": {"summary": "Against measurements on dense films and bulk glasses of oxides and oxynitrides, this method's mean error, and its root-mean-square error in a change, were: density 1% low and 5% (45 cases); Young's modulus 18% low and 21% (29 cases); index 1% high and 3% (34 cases); dielectric constant κ 3% low and 37% (76 cases); Tauc gap 13% low and 23% (31 cases, and 1 with no value). Over amorphous materials of all sorts, they were 1% high and 2% for 50 bond lengths, and 1% high and 13% for 53 coordination numbers. No formation energy or thermal conductivity was compared.", "properties": {"density": {"bar": "met", "least_change_taken_as_resolved": "12%"}, "Young's modulus": {"bar": "missed, with an error in a change of 21% (23% among films), against a bar of 11% and 64% for predicting no change", "least_change_taken_as_resolved": "26%"}, "refractive index": {"bar": "missed, with an error in a change of 4.1% among films, against a bar of 3.5% and 19% for predicting no change", "least_change_taken_as_resolved": "7%"}, "dielectric constant κ": {"bar": "missed, with an error in a change of 37% (45% among films), against a bar of 15% and 90% for predicting no change", "least_change_taken_as_resolved": "57%"}, "Tauc gap": {"bar": "missed, with an error in a change of 23%, against a bar of 9% and 39% for predicting no change", "least_change_taken_as_resolved": "26%"}, "mean bond length": {"bar": "missed, with an error in a change of 2.7% among films, against a bar of 2% and 22% for predicting no change", "least_change_taken_as_resolved": "4%"}, "mean coordination number": {"bar": "missed, with an error in a change of 13% (15% among films), against a bar of 10% and 69% for predicting no change", "least_change_taken_as_resolved": "17%"}}}, "atoms_in_the_cell": {"Hf": 23, "N": 8, "O": 58, "Si": 7, "Zr": 5}, "density_g_per_cm3": 7.575, "youngs_modulus_gpa": 117.636, "mean_coordination": 5.8, "mean_bond_length_angstrom": 2.053, "formation_energy_ev_per_atom": -3.26, "static_dielectric_constant": 17.496, "refractive_index": 2.092, "tauc_gap_ev": 3.608, "bulk_modulus_gpa": 97.755, "shear_modulus_gpa": 45.264, "electronic_dielectric_constant": 4.211, "hse06_gap_between_levels_at_gamma_ev": 3.673, "failures": [], "structure_from_the_learned_potential": {"cubic_cell_side_angstrom": 10.937, "positions_angstrom": {"Hf": [[8.436, 6.329, 1.604], [6.351, 10.651, 4.804], [0.95, 1.598, 0.269], [3.234, 4.339, 7.49], [2.721, 6.889, 2.357], [9.825, 6.298, 4.997], [0.874, 3.593, 5.158], [6.117, 6.942, 3.942], [5.724, 7.409, 10.681], [0.538, 4.657, 10.399], [7.122, 8.136, 7.058], [9.82, 0.791, 3.371], [6.806, 2.853, 7.006], [3.305, 4.3, 0.194], [6.467, 10.483, 9.649], [7.062, 9.528, 1.973], [10.587, 7.124, 8.047], [3.462, 10.372, 0.191], [6.361, 1.629, 1.358], [4.229, 1.64, 8.866], [10.336, 3.474, 7.897], [10.458, 3.795, 2.228], [8.924, 1.535, 9.947]], "N": [[1.762, 9.966, 10.071], [10.586, 2.779, 9.883], [3.352, 4.939, 2.276], [1.267, 3.451, 1.074], [2.134, 4.246, 9.21], [8.736, 2.226, 7.874], [10.574, 8.438, 9.534], [0.869, 2.522, 6.917]], "O": [[4.445, 10.328, 9.0], [10.292, 2.718, 3.954], [5.654, 0.097, 2.511], [10.085, 5.417, 0.922], [0.032, 5.191, 3.735], [7.435, 6.026, 10.775], [4.628, 3.432, 9.695], [0.376, 7.425, 6.12], [4.096, 6.092, 7.683], [3.194, 0.405, 7.204], [5.146, 3.327, 1.294], [5.643, 9.366, 0.352], [7.261, 1.176, 5.85], [10.235, 0.453, 5.379], [8.237, 6.561, 3.768], [7.594, 0.153, 0.428], [2.591, 0.537, 1.666], [10.049, 1.839, 1.577], [1.789, 1.667, 4.559], [8.857, 7.092, 6.886], [5.952, 4.774, 3.399], [4.306, 2.697, 3.641], [7.478, 3.883, 5.297], [2.422, 4.626, 5.74], [10.417, 0.195, 10.43], [4.382, 10.888, 4.777], [10.315, 4.725, 6.199], [4.879, 5.629, 10.812], [9.021, 8.392, 1.767], [6.638, 7.457, 1.691], [6.102, 7.002, 5.897], [8.101, 10.797, 3.299], [2.652, 1.505, 10.137], [2.013, 7.39, 4.108], [2.048, 6.017, 0.316], [3.102, 8.553, 1.087], [4.64, 2.893, 7.152], [7.97, 9.626, 6.057], [8.385, 4.408, 2.556], [10.253, 5.374, 8.882], [6.922, 4.391, 8.287], [10.519, 8.191, 3.972], [1.506, 9.781, 5.231], [4.427, 7.299, 3.182], [8.316, 10.668, 8.825], [3.307, 8.615, 7.219], [7.549, 2.755, 10.912], [0.002, 10.644, 7.854], [7.086, 2.338, 3.115], [5.603, 9.81, 6.751], [5.083, 0.895, 10.805], [6.557, 8.894, 3.842], [6.229, 1.329, 8.536], [0.662, 7.854, 1.572], [10.866, 10.286, 2.492], [1.701, 7.048, 8.553], [6.614, 8.361, 9.055], [3.834, 7.793, 9.697]], "Si": [[4.116, 9.994, 7.394], [0.181, 10.043, 9.405], [4.596, 4.003, 2.736], [3.285, 7.346, 8.238], [1.024, 8.317, 4.901], [10.522, 8.727, 2.376], [7.331, 3.804, 3.7]], "Zr": [[8.892, 0.309, 6.896], [1.597, 7.95, 10.575], [3.352, 0.991, 3.522], [1.242, 0.585, 6.33], [6.438, 4.302, 10.142]]}}, "structure_relaxed_by_dft": {"cubic_cell_side_angstrom": 10.832, "positions_angstrom": {"Hf": [[8.355, 6.305, 1.547], [6.388, 10.361, 4.896], [0.882, 1.447, 0.353], [3.425, 4.421, 7.582], [2.617, 6.64, 2.363], [9.835, 6.461, 4.888], [1.057, 3.761, 5.055], [6.064, 6.709, 3.946], [5.557, 7.291, 10.634], [0.446, 4.557, 10.25], [7.077, 7.943, 7.074], [9.468, 0.954, 3.301], [6.712, 2.781, 6.971], [3.175, 4.075, 0.171], [6.341, 10.326, 9.516], [6.912, 9.355, 1.997], [10.584, 7.055, 7.87], [3.459, 10.182, 0.271], [6.168, 1.537, 1.445], [4.101, 1.579, 8.784], [10.113, 3.51, 7.717], [10.365, 3.818, 2.205], [8.762, 1.524, 9.866]], "N": [[1.702, 9.972, 10.1], [10.452, 2.721, 9.68], [3.154, 4.606, 2.384], [1.181, 3.369, 1.032], [2.119, 4.275, 9.116], [8.617, 2.155, 7.772], [10.523, 8.329, 9.393], [0.748, 2.59, 6.73]], "O": [[4.377, 10.296, 8.78], [10.301, 2.754, 3.928], [5.458, 10.816, 2.653], [9.996, 5.416, 0.875], [0.155, 5.264, 3.635], [7.301, 5.95, 10.669], [4.532, 3.466, 9.468], [0.387, 7.798, 6.028], [4.282, 6.2, 7.769], [3.027, 0.516, 7.185], [5.122, 3.311, 1.202], [5.514, 9.261, 0.37], [7.208, 1.116, 5.789], [10.114, 0.433, 5.231], [8.211, 6.56, 3.718], [7.42, 0.112, 0.514], [2.572, 0.41, 1.777], [9.808, 1.932, 1.495], [2.016, 1.845, 4.548], [8.841, 7.007, 6.743], [5.884, 4.52, 3.404], [4.506, 2.287, 3.387], [7.492, 3.789, 5.265], [2.571, 4.701, 5.837], [10.219, 0.158, 10.344], [4.339, 10.558, 5.247], [10.434, 4.952, 6.134], [4.693, 5.545, 10.776], [8.871, 8.374, 1.68], [6.511, 7.317, 1.705], [6.069, 6.826, 5.892], [7.951, 10.5, 3.367], [2.639, 1.718, 10.219], [2.011, 7.418, 4.065], [1.964, 5.926, 0.37], [3.128, 8.338, 1.138], [4.606, 2.808, 7.046], [7.968, 9.414, 5.983], [8.295, 4.418, 2.527], [10.117, 5.351, 8.769], [6.877, 4.327, 8.239], [10.45, 8.335, 3.834], [1.704, 9.987, 4.76], [4.359, 6.881, 3.156], [8.209, 10.513, 8.743], [3.307, 8.63, 6.983], [7.395, 2.684, 0.05], [0.022, 10.583, 7.774], [7.385, 2.169, 3.07], [5.755, 9.656, 6.886], [4.969, 0.845, 10.743], [6.317, 8.669, 3.834], [6.171, 1.36, 8.546], [0.621, 7.917, 1.489], [10.601, 10.42, 2.302], [1.769, 6.994, 8.352], [6.548, 8.182, 9.049], [3.723, 7.911, 9.607]], "Si": [[4.115, 10.055, 6.975], [0.164, 9.952, 9.326], [4.515, 3.777, 2.721], [3.324, 7.441, 8.091], [1.085, 8.504, 4.723], [10.366, 8.829, 2.231], [7.345, 3.681, 3.672]], "Zr": [[8.839, 0.25, 6.84], [1.612, 7.837, 10.452], [3.309, 0.652, 3.647], [1.166, 0.725, 6.216], [6.323, 4.226, 10.108]]}}, "run_times": ["melt and quench on the learned potential PET-MAD-S 1.6 (with VASP's single points, to correct its pressure), 6 runs (101 to 104 atoms): 4,909 to 7,482 s each on 4 vCPUs (AMD EPYC).", "r²SCAN+rVV10 relaxation in VASP, 6 runs (101 to 104 atoms): 464 to 1,218 s each on 16 vCPUs (AMD EPYC, Intel Xeon).", "r²SCAN response to a field in VASP, 4 runs (101 atoms): 1,253 to 2,222 s each on 16 vCPUs (AMD EPYC).", "r²SCAN+rVV10 force constants in VASP, 4 runs (101 atoms): 507 to 904 s each on 16 vCPUs (AMD EPYC, Intel Xeon).", "r²SCAN+rVV10 elastic constants in VASP, 6 runs (101 to 104 atoms): 800 to 1,381 s each on 16 vCPUs (AMD EPYC, Intel Xeon).", "HSE06 levels in VASP, 4 runs (101 atoms): 182 to 347 s each on 16 vCPUs (AMD EPYC).", "r²SCAN optical spectrum in VASP, 4 runs (101 atoms): 471 to 1,049 s each on 16 vCPUs (AMD EPYC, Intel Xeon)."]}